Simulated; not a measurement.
{"formula": "CdSiP2", "space_group": "I-42d", "property": "the elastic constants, and the bulk, shear and Young's moduli", "method": {"name": "small strains, starting from the crystal as relaxed in BLYP", "program": "our DFT code", "run_in": "BLYP", "as_run": ["Our DFT code strained the relaxed crystal, in BLYP."], "in_general": "The cell is strained slightly along each independent direction, its atoms are relaxed, and the elastic constants are read from the stresses, in the ground state's own method and magnetic order. The moduli are Hill's means for a dense polycrystal at 0 K. They say how a perfect crystal gives at first, and nothing of when it yields or breaks. Our DFT code, VASP or ABINIT gives the forces and stresses, and our own scripts fit the constants to them. Outside our DFT code they also relax the atoms, and they correct VASP's stress for its cutoff."}, "notes": ["Our DFT code strained the relaxed crystal, in BLYP."], "values": {"bulk_modulus_in_GPa": 64, "shear_modulus_in_GPa": 39, "Young's_modulus_in_GPa": 97}, "structure": {"cell": {"a": 5.817, "c": 10.77}, "sites": [["Cd", "4a", 0, 0, 0], ["Si", "4b", 0, 0, 0.5], ["P", "8d", 0.2971, 0.25, 0.125]], "relaxed_in": "BLYP", "starting_structure": "a calculated one from the Open Quantum Materials Database"}, "notes_on_the_results": {"notes": ["Elastic constants in GPa (atoms relaxed under strains of about 1%, x along a and y in the plane of a and b): C₁₁ = 104, C₁₂ = 41.7, C₁₃ = 47.5, C₃₃ = 91.2, C₄₄ = 51.9, C₆₆ = 47.8.", "A polycrystal, by Hill's mean: bulk modulus 63.6 GPa, shear modulus 39.1 GPa, Young's modulus 97.3 GPa, Poisson's ratio 0.24."]}, "run_times": {"this_calculation": ["Our DFT code, BLYP relaxation in a fixed cell for the elastic constants, 4 runs (8 atoms, 5×5×5 k-mesh, 5 steps): 37 to 51 s each on 4 vCPUs (Intel Xeon), summing to 2.9 min."]}}